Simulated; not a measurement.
{"formula": "Sr2ZnAs2", "space_group": "Ibam", "property": "band gap under pressure", "method": {"name": "r²SCAN+rVV10, from cells of slightly less and more volume with the shape and atoms relaxed, at 0 K", "program": "dft", "known_error": "In our tests of r²SCAN on nine mostly stiff crystals without moments, the gap's dE/d ln V was on average 1.0 eV from the measured one and its dE/dP 7 meV per GPa, though a soft crystal's error per GPa can be many times that."}, "caution": "Some of these results are doubtful; see the notes after them.", "values": {"gap_slope_with_pressure_meV_per_GPa": -19.5, "gap_slope_with_log_volume_eV": 0.99, "least_direct_gap_slope_with_log_volume_eV": 1.01, "hydrostatic_bulk_modulus_GPa": 50.8}, "structure": {"cell": {"a": 6.569, "b": 12.768, "c": 6.334}, "sites": [["Sr", "8j", 0.1949, 0.3605, 0], ["Zn", "4a", 0, 0, 0.25], ["As", "8j", 0.2118, 0.1131, 0]], "relaxed_in": "r²SCAN+rVV10", "starting_structure": "a guess, made by putting other elements into another crystal's structure, and relaxing or resizing it with learned potentials"}, "ground_state": {"method": "r²SCAN+rVV10", "program": "dft", "energy_above_hull_meV_per_atom": 0, "band_gap_eV": 0.81, "magnetic_order": "none"}, "notes_on_the_results": {"notes": ["With 2% less and more volume (steps of 0.02 in ln V), and the shape and atoms relaxed, the pressure changes by +1.06 and −0.97 GPa, which is a bulk modulus of 50.8 GPa. Each 1% of volume changes a by 0.34%, b by 0.31% and c by 0.36%.", "The r²SCAN+rVV10 gap changes by −20 meV when squeezed and by +19 meV when stretched, so dE/d ln V is 0.99 eV and dE/dP is −19.5 meV per GPa.", "The least direct gap changes by −21 meV when squeezed and by +19 meV when stretched, so its dE/d ln V is 1.01 eV and its dE/dP is −19.8 meV per GPa.", "A slope of under 1 eV in the volume is within the method's error, so even its sign is unsure.", "The remaining notes are on the crystal's structure and ground state.", "At its size, the gap in r²SCAN+rVV10 is typically 20 to 40% too narrow, by our tests, and can be under half the real one."]}, "run_times": {"this_property": ["r²SCAN+rVV10 relaxation in a fixed cell, 6 runs (10 atoms, 147 k-points): from 9 s (2 steps) to 15 s (4 steps) on 16 vCPUs (AMD EPYC), summing to 72 s.", "r²SCAN+rVV10 single point with band energies, 3 runs (10 atoms, 96 k-points, bands at 47 k-points): 8 to 10 s each on 16 vCPUs (AMD EPYC), summing to 26 s.", "Together these used 26 vCPU-minutes."]}}